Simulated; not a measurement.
{"formula": "TmCo2B2C", "space_group": "I4/mmm", "property": "altermagnetism and spin splitting", "method": {"name": "r²SCAN", "program": "our DFT code", "known_error": "Its classing of a given order agreed with a second analysis for all 137 antiferromagnets in our tests, so it is as sure as the calculated order and structure."}, "notes": ["The class leaves out the moments of the 4f electrons that are held in the core, and so holds only while those have no order of their own.", "The remaining notes are on the crystal's structure and ground state.", "Tm is calculated as trivalent, with its 4f electrons held in the core, so their moment and levels are left out. Its PAW file is pslibrary's, regenerated with an added f projector that was set by agreement with VASP.", "r²SCAN puts the magnetic metals Cr, Fe and Co too low in energy beside many of their compounds, so one that has been made can seem unstable, most of all where that element is among its competing phases.", "r²SCAN can give a metal moments that are too large, or that the real one lacks, and can choose the wrong order."], "values": {"is_altermagnet_without_4f_moments": false, "largest_spin_moment_within_a_sphere_without_4f_moments_μB": 0.98}, "structure": {"cell": {"a": 3.442, "c": 10.607}, "sites": [["Tm", "2a", 0, 0, 0], ["Co", "4d", 0, 0.5, 0.25], ["B", "4e", 0, 0, 0.3588], ["C", "2b", 0, 0, 0.5]], "relaxed_in": "r²SCAN", "starting_structure": "a calculated one from the Materials Project"}, "ground_state": {"method": "r²SCAN", "program": "our DFT code", "energy_above_hull_meV_per_atom": 22, "magnetic_order_without_4f_moments": "antiferromagnetic"}, "notes_on_the_results": {"notes": ["In the calculated order, spins are parallel out to 4.87 Å, and opposed in all of the Co–Co pairs at 5.30 Å and in none at 5.44 Å. The real crystal's pattern can be another.", "It isn't an altermagnet, since a translation takes one spin's atoms to the other's, which makes the two spins' bands the same at every k-point. None of the orders that were searched is one."]}}